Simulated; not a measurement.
{"formula": "K2NaNpCl6", "space_group": "P2_1/c", "property": "magnetic ground state among collinear orders", "method": {"name": "r²SCAN+rVV10", "program": "dft", "known_error": "On compounds of Ce, Yb and the actinides in our tests, it told rightly whether a magnet has a net moment or is an antiferromagnet in 29 of 41, and gave moments to 30 of 43 that have no magnetic order."}, "notes": ["The moments are spins alone, and a site's is that within a sphere whose radius is about 0.4 of its atom's shortest bond.", "The values with spin–orbit coupling rest on a further run, with no atom moved and the spins started along c. All the others leave it out. A small change in an actinide's spin doesn't show that the coupling matters little.", "A partly filled 5f shell has several states in r²SCAN, and a calculation can end in one that is up to 0.1 eV per atom above the lowest, with another gap and another ranking of the magnetic orders.", "The moments on neptunium are the spins alone, without the orbital moment, which opposes the spin and is usually as large or larger. The real moments on neptunium, and their order, may be quite different, or they may vanish.", "r²SCAN puts the filled 5f levels of neptunium too high and the empty ones too low, so the real gap may be much wider than r²SCAN's, as it was by 1.5 to 2 eV in our tests of three dioxides.", "With spin–orbit coupling a gap in r²SCAN+rVV10 is usually too narrow, so it needn't be nearer the real one than the gap without."], "caution": "Some of these results are doubtful; see the notes after them.", "structure": {"cell": {"a": 7.125, "b": 7.708, "c": 12.473, "beta": 123.74}, "sites": [["K", "4e", 0.2198, 0.0807, 0.7497], ["Na", "2a", 0, 0, 0], ["Np", "2d", 0.5, 0, 0.5], ["Cl", "4e", 0.1311, 0.1925, 0.4417], ["Cl", "4e", 0.2606, 0.6975, 0.4447], ["Cl", "4e", 0.364, 0.0391, 0.2491]], "relaxed_in": "r²SCAN+rVV10", "starting_structure": "a calculated one from the Alexandria database"}, "values": {"magnetic_order": "ferromagnetic", "kind_of_order_is_decided_in_this_method": false, "net_moment_μB_per_formula_unit": 4.0, "magnetisation_T": 0.16, "site_moments_μB": {"Np": 3.68}, "with_spin_orbit": {"sizes_of_spin_moments_μB": {"Np": 3.55}, "net_spin_moment_μB_per_formula_unit": 3.88}, "without_it_on_the_same_k_points": {"sizes_of_spin_moments_μB": {"Np": 3.68}, "net_spin_moment_μB_per_formula_unit": 4.0}, "list_of_orders": [{"order": "spins opposed in none of the Np–Np pairs at 7.12 Å and half at 7.33 Å", "energy_meV_per_magnetic_atom": -0.8}, {"order": "spins opposed in all of the Np–Np pairs at 7.12 Å and half at 7.33 Å", "energy_meV_per_magnetic_atom": -0.7}, {"order": "spins opposed in all of the Np–Np pairs at 7.12 Å and none at 7.33 Å", "energy_meV_per_magnetic_atom": -0.5}, {"order": "spins opposed in all of the Np–Np pairs at 7.12 Å and all at 7.33 Å", "energy_meV_per_magnetic_atom": -0.3}, {"order": "parallel spins", "energy_meV_per_magnetic_atom": 0}]}, "ground_state": {"method": "r²SCAN+rVV10", "program": "dft", "energy_above_hull_meV_per_atom": 41}, "notes_on_the_results": {"notes": ["By their coarse meshes of k-points, the list's energies can be several meV off.", "The magnetic order is undecided, since the lowest states are too close to rank with confidence. One of them has opposed spins and no net moment, and the values are for another. The spins lie 7.1 Å or more apart and hardly couple, so they would be paramagnetic at all but the lowest temperatures.", "This is the lowest state found from six collinear starts. The list's distances and energies, per Np, are from rougher runs with fewer k-points, on the structure relaxed from parallel spins. With the full k-points, and relaxed only where that promised a gain, the best other state lies 0.1 meV per Np higher. The list leaves out further states, from −0.2 up."]}}